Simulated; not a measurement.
{"formula": "CaIrSb2", "space_group": "P4/nmm", "property": "Mössbauer parameters", "of": {"nucleus": "121Sb"}, "method": {"name": "r²SCAN", "program": "dft", "known_error": "In our tests its isomer shifts missed 16 measured ones by 0.5 mm/s on average, and its quadrupole couplings missed 83 measured ones of various elements, three of them Sb's, by 10% in the median."}, "notes": ["The parameters are for atoms at rest. Velocities are for the γ ray of 37.13 keV. The coupling is eQVzz, for the ground level's tabulated quadrupole moment Q of −543 mb (Stone, IAEA, INDC(NDS)-0833, 2021). A site's number counts its element's sites in the structure's order.", "The isomer shift is against InSb, from the density at the nucleus by a straight line that is fitted to the measured shifts of 16 sites. In our tests that line put InSb itself at +0.47 mm/s, and not at zero. How well it ranks similar crystals hasn't been tested.", "Spin–orbit coupling is left out, which can move the gradients at and beside Ir and Sb. In our tests it moved some heavy elements' by next to nothing, and Bi's in Bi₂Se₃ by over half."], "values": {"sites": {"Sb1": {"isomer_shift_mm_per_s": -1.31, "quadrupole_coupling_mm_per_s": 16.56, "Vzz_1e21_V_per_m2": -37.8, "asymmetry": 0, "Vzz_axis": "along c"}, "Sb2": {"isomer_shift_mm_per_s": 0.72, "quadrupole_coupling_mm_per_s": 2.24, "Vzz_1e21_V_per_m2": -5.11, "asymmetry": 0, "Vzz_axis": "along c"}}, "mean_isomer_shift_mm_per_s": -0.29}, "structure": {"origin_choice": 2, "cell": {"a": 4.315, "c": 10.175}, "sites": [["Ca", "2c", 0.25, 0.25, 0.2543], ["Ir", "2a", 0.75, 0.25, 0], ["Sb", "2b", 0.75, 0.25, 0.5], ["Sb", "2c", 0.25, 0.25, 0.8497]], "relaxed_in": "r²SCAN", "starting_structure": "a calculated one from the Alexandria database"}, "ground_state": {"method": "r²SCAN", "program": "dft", "energy_above_hull_meV_per_atom": 112, "magnetic_order": "none"}, "notes_on_the_results": {"notes": ["By Löwdin's projections, Sb1's valence shell holds 1.69 s and 3.49 p electrons, of which the p orbital along the axis of Vzz holds 1.46 electrons, and the two across it 1.02 each on average; Sb2's valence shell holds 1.61 s and 3.45 p electrons, of which the p orbital along the axis of Vzz holds 1.16 electrons, and the two across it 1.15 each on average. These counts move charge from anions to cations, so they compare only between sites with like neighbours, and to about 0.03 electron. In our tests such counts followed large changes of a gradient, but not always those of about 10%. In a few test crystals an s electron was worth about −19 mm/s of shift, and a p electron +1."]}, "run_times": {"this_property": ["r²SCAN single point with electric field gradients (8 atoms, 2,048 k-points): 9 s on 16 vCPUs (AMD EPYC).", "r²SCAN single point with electric field gradients (8 atoms, 968 k-points): 19 s on 4 vCPUs (AMD EPYC).", "r²SCAN single point (8 atoms, 486 k-points): 17 s on 4 vCPUs (AMD EPYC).", "Together these used 4.8 vCPU-minutes."]}}